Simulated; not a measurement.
{"formula": "CeSi5", "space_group": "Immm", "property": "electric field gradients and quadrupole couplings", "method": {"name": "r²SCAN", "program": "dft", "known_error": "In our tests on 74 crystals, none a known magnet or with a U, 83 quadrupole couplings lay typically 10% from the measured ones, but small ones can be far off, and in four salts with nearly degenerate d orbitals Fe's Mössbauer splittings were mostly 1.6 to 3 times too large."}, "notes": ["The gradients are for atoms at rest. Vzz is the tensor's principal value of largest size. A site's number counts its element's sites in the structure's order.", "Spin–orbit coupling is left out, which can move the gradients at and beside Ce. In our tests it moved some heavy elements' by next to nothing, and Bi's in Bi₂Se₃ by over half.", "The gradients are those of the magnetic state, whose order, uneven filling of the orbitals or slight distortion can give a site a gradient or an asymmetry that the structure's symmetry forbids. Where it makes a site's atoms differ, the largest is given.", "The remaining notes are on the crystal's structure and ground state.", "r²SCAN leaves the 4f electron of trivalent Ce at the Fermi level, which can make an insulator a metal. A partly filled 4f shell has several states in r²SCAN, and a calculation can end in one that is up to 0.1 eV per atom above the lowest."], "caution": "The crystal's structure or ground state is in some doubt; see the notes after the results.", "structure": {"cell": {"a": 3.739, "b": 6.044, "c": 9.294}, "sites": [["Ce", "2a", 0, 0, 0], ["Si", "2d", 0.5, 0, 0.5], ["Si", "8l", 0, 0.195, 0.3278]], "relaxed_in": "r²SCAN", "starting_structure": "a calculated one from the Materials Project"}, "values": {"sites": {"Ce": {"Vzz_1e21_V_per_m2": null}, "Si1": {"Vzz_1e21_V_per_m2": -5.84, "asymmetry": 0.01, "Vzz_axis": "along b (towards a neighbouring Ce)"}, "Si2": {"Vzz_1e21_V_per_m2": -2.92, "asymmetry": 0.63, "Vzz_axis": "at 30° to its shortest bond (to Si)"}}}, "ground_state": {"method": "r²SCAN", "program": "dft", "energy_above_hull_meV_per_atom": 154, "magnetic_order": "ferromagnetic", "kind_of_order_is_decided_in_this_method": false}, "notes_on_the_results": {"notes": ["In 10²¹ V/m², Vzz comes out as −6.29 (asymmetry 0.21) at Ce. That isn't given as a value, since the f shell may be partly filled, and this calculation can't be relied on for which of its orbitals are filled.", "By Löwdin's projections, Si1's p orbital along the axis of Vzz holds 0.98 electrons, and the two across it 0.77 each on average; Si2's p orbital along the axis of Vzz holds 0.98 electrons, and the two across it 0.87 each on average. These counts move charge from anions to cations, so they compare only between sites with like neighbours, and to about 0.03 electron. In our tests such counts followed large changes of a gradient, but not always those of about 10%.", "The remaining notes are on the crystal's structure and ground state.", "The magnetic order is undecided, since the lowest states are too close to rank with confidence. DFT often gives a metal weak moments that the real one lacks, so this one's may not be real."]}, "run_times": {"this_property": ["r²SCAN single point with electric field gradients, 2 runs (6 atoms, spin-polarised): 50 s (1,944 k-points) and 77 s (4,320 k-points) on 16 vCPUs (AMD EPYC).", "r²SCAN single point (6 atoms, 864 k-points, spin-polarised): 90 s on 4 vCPUs (AMD EPYC).", "Together these used 40 vCPU-minutes."]}}